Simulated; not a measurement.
{"what": "The least recoil energy that knocks SiCl off a surface, as in sputtering and in the ion step of plasma atomic layer etching", "surface": "bare Si(100), with buckled dimers (p(2×2)), then modified (added Cl: 6 in the cell, or 5.1 per nm²)", "kick": "It's given to the group SiCl, led by its Si, along the outward normal. All its atoms get the same velocity, whereas a real collision usually hits one. Of a recoil of the Si alone, only 44% would be the motion of the group as a whole, so its threshold could be quite different.", "series": "Other records change the material, its ending, the modifier, its coverage, the kicked atoms or the angle.", "method": "Born–Oppenheimer molecular dynamics in plane-wave PAW DFT, with r²SCAN in VASP, a cutoff of 400 eV and no dipole correction. It has a shifted 2×2 mesh, Gaussian smearing of 0.08 eV, whose free energy it follows, and the PAW files Cl, H and Si.", "search": "The kicked atoms are given one common velocity, and the rest start still, at 0 K. Velocity Verlet moves them on VASP's forces, with no thermostat and a time step that keeps each move under about 0.1 Å. As bonds stretch, the electrons are solved again from spin-polarised starts, and a lower state is taken. A trial near the threshold then goes back to about where that state became the lower. The energy that it still gains is added to the outward motion of the kicked atoms and their ligands. A trial ends once the leading atom has turned back, or has come clear, with whatever it carries, by 2.5 Å more than the covalent radii's sum and at least 4 Å, or by 0.8 Å less once it's over the whole slab and pulled by under 0.2 eV/Å. One that does neither in 1.6 ps or 700 steps, or that nears the slab's next image, counts as not leaving. One that is clear counts as leaving if it has energy to spare. That is its kinetic energy along the normal, less the binding that remains and the numerical drift of the total energy, of which a hot molecule, or one with atoms that weren't kicked, is charged only its rise's share. The binding comes from the slab and the fragment calculated apart, each neutral and as it stands. Kicks are tried until one that takes it off and one that doesn't lie within 6%. That assumes that a stronger kick never does less, which can fail where the atom runs into others or can take them with it. Where that seemed likely, a weaker kick was tried too.", "limits": "This is one site and one direction, and counts only the first flight. What leaves is taken to be neutral, and the electrons stay in their lowest state that was found. Their total spin is free to change, which a real flight may be too quick for, and would then cost more. There are no vibrations, which would spread the threshold, and no spin–orbit coupling, which would lower it for a heavy open-shell atom. It isn't the ion energy at which sputtering begins, since an ion passes on only part of its energy, and that has to be turned outwards.", "check_against_measurements": "Three thresholds in r²SCAN were checked against electron-beam damage. A threshold's largest part is the energy to free an atom, which was checked by 24 elements' cohesive energies, without zero-point or spin–orbit terms. In r²SCAN those are a mean of 0.36 eV (6%) off, and the differences between elements 0.51 eV (25%), of which 94% have the right sign. The three thresholds meet the marks that were set beforehand, but those differences miss theirs, of 20%, so a comparison between elemental solids is rough. Si's own cohesive energy is 4.67 eV, 0.2% over its sublimation enthalpy at 298 K (CODATA, 1989). Its bonds to other elements weren't checked.", "slab": "Cl₆H₁₆Si₅₆, over 118 Å². The slab was cut from the bulk crystal, with 7 atomic layers and an H-capped back. The lowest 2 layers and their H are held. Of the surface before its modification: The p(2×2) buckling stands in for the real face's closely related c(4×2). The modified layer is the lowest, in r²SCAN+rVV10 in our DFT code, of those that learned potentials proposed after 4,666 trial structures. A plasma leaves a layer that is less ordered, and often thicker. Its lattice is r²SCAN+rVV10's, from our DFT code. Its free atoms were relaxed in r²SCAN in VASP, to a largest force of 0.03 eV/Å.", "threshold_in_r²SCAN": {"eV": 9.04, "between_eV": [8.916, 9.406], "found": "where the spare energy vanishes, by interpolation", "the_Si_leaves_just_above_it_as": "SiCl", "ratio_to_the_frozen_removal_energy": 1.47}, "the_kicked_atoms": {"about": "In r²SCAN, before the kick. Bonds are judged by distance, up to 1.25 times the covalent radii's sum, but none is counted between a compound's cations, and only one for an H on a non-metal. Bader's charges scatter by about 0.1 e between like atoms, and divide a bond between the host's own atoms unreliably.", "kicked_mass_Da": 63.5, "depth_of_the_Si_under_the_highest_atom_Å": 1.94, "bonds_to_the_rest_Å": {"Si–Si": [2.35, 2.36, 2.42]}, "bonds_within_the_group_Å": {"Si–Cl": [2.06]}, "Bader_charges_e": {"the_kicked_Si": 0.7, "the_whole_group": -0.04, "mean_of_the_atoms_that_hold_it": {"Si": 0.23}}, "the_slab's_gap_on_these_k_points_eV": 1.06}, "frozen_removal_energy": {"about": "The energy to take the kicked atoms far away with every atom frozen, theirs and the slab's, as single points on the r²SCAN structure. The slab and the free atoms are each neutral, and each the lowest that a few starting spins led to. The other methods start from r²SCAN's electronic states, and only rVV10 has long-range dispersion. Nothing relaxes, so it's more than a desorption energy.", "eV": {"r²SCAN": 6.15, "r²SCAN+rVV10": 6.39, "PBEsol": 6.04, "RPBE": 5.28, "HSE06": 6.21}, "the_methods": "agree that it costs energy", "spread_eV": 1.11, "spread_%_of_r²SCAN's": 18.1, "moments_in_r²SCAN_μB": {"free SiCl": 1, "the slab that is left": 1.0}}, "trials_in_r²SCAN": [{"kick_eV": 8.916, "outcome": "SiCl comes clear, but would fall back", "after_fs": 253, "steps_calculated": 80, "highest_rise_of_the_group's_centre_Å": 4.22, "kinetic_energy_along_the_normal_eV": 0.06, "binding_that_remains_eV": 0.15, "spare_eV": -0.15, "gained_by_changes_of_spin_state_eV": 0.02, "drift_of_the_total_energy_%_of_the_kick": 1.0}, {"kick_eV": 9.406, "outcome": "SiCl leaves", "after_fs": 154, "steps_calculated": 58, "highest_rise_of_the_group's_centre_Å": 4.07, "kinetic_energy_along_the_normal_eV": 0.68, "binding_that_remains_eV": 0.2, "spare_eV": 0.42, "gained_by_changes_of_spin_state_eV": 0.03, "drift_of_the_total_energy_%_of_the_kick": 0.8}], "the_slowest_flight_that_left": {"about": "In r²SCAN, after the kick of 9.406 eV. The rise, the kinetic energy and the pull are along the normal, for the centre of mass of the kicked atoms with any ligands that hung on them, less any that have broken away. Their moment is that within the PAW spheres, which hold only part of it.", "columns": ["fs", "rise_Å", "kinetic_energy_eV", "the_cell's_potential_energy_eV", "pull_back_eV_per_Å", "moment_μB"], "rows": [[9.77, 0.51, 8.44, 0.94, 3.4, 0.0], [20.33, 1.01, 6.35, 2.75, 4.63, 0.0], [34.08, 1.55, 3.98, 4.71, 3.52, 0.0], [48.19, 2.0, 2.84, 5.68, 1.84, 0.0], [69.14, 2.56, 1.91, 6.35, 1.6, 0.02], [91.56, 3.05, 1.26, 6.48, 1.03, 0.07], [117.52, 3.51, 0.88, 6.92, 0.61, 0.17], [151.04, 4.02, 0.69, 7.3, 0.21, 0.26]], "hardest_pull_eV_per_Å": 4.67, "at_a_rise_of_Å": 1.09, "as_SiCl_comes_clear": {"angle_from_the_normal_deg": 24, "kinetic_energy_of_its_sideways_motion_eV": 0.13, "kinetic_energy_of_its_rotation_and_vibration_eV": 0.55, "kinetic_energy_of_the_slab_eV": 0.91, "largest_move_of_an_atom_of_the_slab_Å": 1.05}}, "tests_of_the_method": {"The frozen removal energy in r²SCAN on a Γ-centred 3×3 mesh": {"eV": 6.14, "difference_eV": -0.01, "difference_%": -0.2}}, "structure": {"about": "In Å, with atoms counted from 0.", "cell": [[10.872, 0.0, 0.0], [0.0, 10.872, 0.0], [0.0, 0.0, 24.9]], "symbols": ["Si", "Si", "Si", "Si", "Si", "Si", "Si", "Si", "Si", "Si", "Si", "Si", "Si", "Si", "Si", "Si", "H", "H", "H", "H", "H", "H", "H", "H", "H", "H", "H", "H", "H", "H", "H", "H", "Si", "Si", "Si", "Si", "Si", "Si", "Si", "Si", "Si", "Si", "Si", "Si", "Si", "Si", "Si", "Si", "Si", "Si", "Si", "Si", "Si", "Si", "Si", "Si", "Si", "Si", "Si", "Si", "Si", "Si", "Si", "Si", "Si", "Si", "Si", "Si", "Si", "Si", "Si", "Si", "Cl", "Cl", "Cl", "Cl", "Cl", "Cl"], "positions": [[5.436, 5.436, 2.928], [8.154, 8.154, 2.928], [5.436, 0.0, 2.928], [8.154, 2.718, 2.928], [0.0, 5.436, 2.928], [2.718, 8.154, 2.928], [0.0, 0.0, 2.928], [2.718, 2.718, 2.928], [9.513, 6.795, 4.287], [1.359, 9.513, 4.287], [9.513, 1.359, 4.287], [1.359, 4.077, 4.287], [4.077, 6.795, 4.287], [6.795, 9.513, 4.287], [4.077, 1.359, 4.287], [6.795, 4.077, 4.287], [4.622, 4.638, 2.007], [6.25, 6.233, 2.007], [7.356, 7.339, 2.007], [8.951, 8.968, 2.007], [4.644, 10.056, 2.0], [6.227, 0.815, 2.0], [7.338, 1.927, 2.0], [8.969, 3.509, 2.0], [0.791, 6.251, 2.0], [10.08, 4.62, 2.0], [3.533, 8.945, 2.0], [1.903, 7.362, 2.0], [0.814, 0.798, 2.007], [10.057, 10.074, 2.007], [1.92, 1.904, 2.007], [3.515, 3.532, 2.007], [8.165, 5.424, 5.646], [0.036, 8.125, 5.641], [8.136, 0.02, 5.643], [10.847, 2.742, 5.646], [2.698, 5.454, 5.643], [5.407, 8.182, 5.648], [2.736, 10.853, 5.648], [5.465, 2.682, 5.641], [1.372, 6.796, 7.089], [4.07, 9.519, 7.09], [1.356, 1.362, 6.93], [4.075, 4.059, 6.904], [6.786, 6.803, 6.933], [9.531, 9.514, 6.904], [6.793, 1.346, 7.089], [9.504, 4.085, 7.073], [-0.005, 5.436, 8.471], [2.732, 8.149, 8.501], [-0.004, 0.0, 8.247], [2.718, 2.722, 8.247], [5.397, 5.443, 8.234], [8.146, 8.192, 8.234], [5.44, 10.858, 8.501], [8.154, 2.722, 8.471], [4.197, 6.759, 9.761], [6.83, 9.393, 9.761], [4.008, 1.428, 9.734], [6.696, 4.119, 9.721], [9.47, 6.894, 9.721], [1.29, 9.581, 9.734], [9.57, 1.295, 9.726], [1.423, 4.019, 9.726], [3.206, 4.973, 10.934], [5.832, 7.757, 11.176], [2.206, 0.512, 10.944], [4.893, 3.243, 10.951], [7.387, 6.202, 10.502], [10.346, 8.696, 10.95], [8.616, 10.383, 10.934], [0.494, 2.224, 10.936], [2.718, 5.468, 12.876], [-0.028, 2.746, 12.863], [10.805, 8.155, 12.886], [8.122, 10.871, 12.876], [2.715, 0.003, 12.876], [5.434, 2.785, 12.886]], "held_atoms": [0, 1, 2, 3, 4, 5, 6, 7, 8, 9, 10, 11, 12, 13, 14, 15, 16, 17, 18, 19, 20, 21, 22, 23, 24, 25, 26, 27, 28, 29, 30, 31], "kicked_atoms": [67, 77], "direction_of_the_kick": [0, 0, 1], "moves_of_over_0.2_Å_by_the_end_of_the_trial_at_9.406_eV": {"Si 48": [0.14, -0.06, 0.21], "Si 49": [-0.01, -0.07, 0.2], "Si 51": [0.1, 0.12, 0.22], "Si 52": [0.0, 0.03, 0.35], "Si 56": [-0.33, -0.19, 0.41], "Si 58": [0.32, 0.17, 0.08], "Si 59": [-0.32, -0.51, 0.12], "Si 63": [0.18, 0.17, 0.36], "Si 64": [-0.06, -0.01, 0.9], "Si 65": [0.19, -0.36, -0.62], "Si 66": [0.2, 0.14, 0.14], "Si 67": [0.15, -0.63, 4.16], "Si 68": [0.05, -0.56, 0.06], "Cl 72": [-0.68, 0.76, 0.27], "Cl 74": [-0.18, 0.16, 0.1], "Cl 77": [-0.93, 0.93, 4.0]}}, "run_times": ["r²SCAN relaxation in VASP (78 atoms): 208 s on 32 vCPUs (AMD EPYC).", "single point in VASP (r²SCAN), 6 runs (76 to 78 atoms): 73 to 1,576 s each on 32 vCPUs (AMD EPYC, Intel Xeon).", "single points of a free atom or molecule in VASP, in several spin states (r²SCAN), 3 runs (2 atoms): 39 to 92 s each on 16 vCPUs (AMD EPYC, Intel Xeon).", "a leg of a r²SCAN trajectory in VASP, 5 runs (78 atoms): 1,393 to 4,955 s each on 32 vCPUs (AMD EPYC).", "single points in VASP (r²SCAN, r²SCAN+rVV10, PBEsol, RPBE), 2 runs (76 to 78 atoms): 144 to 940 s each on 32 vCPUs (AMD EPYC).", "single points of a free atom or molecule in VASP, in several spin states (r²SCAN, r²SCAN+rVV10, PBEsol, RPBE) (2 atoms): 55 s on 16 vCPUs (AMD EPYC).", "r²SCAN single point in VASP, with Bader's charges by critic2 (78 atoms): 120 s on 32 vCPUs (AMD EPYC).", "single points in VASP (r²SCAN, HSE06), 2 runs (76 to 78 atoms): 958 to 1,213 s each on 32 vCPUs (AMD EPYC).", "single points of a free atom or molecule in VASP, in several spin states (r²SCAN, HSE06) (2 atoms): 72 s on 16 vCPUs (AMD EPYC)."]}